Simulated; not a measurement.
{"formula": "Ca2OsH6", "space_group": "Fm-3m", "property": "lattice thermal conductivity", "of": {"temperature_K": 300}, "method": {"name": "the phonons' Boltzmann equation with three-phonon, four-phonon and isotope scattering, and wave-like tunnelling between branches, on forces from r²SCAN", "program": "The DFT code, and phono3py 4.13, with our own scripts for the force constants, the four-phonon rates and the isotopes' scattering", "known_error": "In our test of r²SCAN near 300 K on 44 crystals that are bonded in three dimensions, it lay typically 13% above single crystals' measured values and 50% above polycrystals', and one in ten was off by a factor of 2. None of those was a metal or a magnet, or held hydrogen. Our first tests had four-phonon rates from the quartic constants alone. With this record's method, on r²SCAN's or r²SCAN+rVV10's forces from the DFT code, 68 crystals' conductivities near 300 K lay a median of 12% above their measured values, and missed them by a factor of 1.3 on average. Most of those have no molecular ion."}, "notes": ["The conductivity is a mean over directions, for the perfect lattice as it is at 0 K, whether or not that survives to this temperature.", "The force constants were fitted to the forces in 56 randomly displaced supercells, with Born charges found by perturbation theory with r²SCAN.", "The strongest bonds set the cubic forces' share, which says little of a loosely held atom.", "The carriers' medians are weighted by the heat that each mode carries, and that of the free path needn't be the product of the other two. These medians follow whichever modes still carry the heat, so more scattering can raise them.", "Branches are counted from the lowest at each wavevector.", "The phonons' mesh has 1,331 wavevectors, and a listed mode's share of the heat is that of all its equivalent wavevectors together. The modes nearest Γ also stand for the longer waves that the mesh misses, so their shares, and those of the lowest frequencies, depend on the mesh. The four-phonon rates are sampled at random, so the lifetime and share of a mode that is scattered mostly that way can be far off.", "Tunnelling between branches is in the conductivity, and is left out of the shares of the heat and of the medians.", "The grains' walls are taken to scatter every phonon.", "The crystal is taken as perfectly ordered, and any mixing of its elements on one kind of site, as in a solid solution, would usually lower the conductivity, and greatly if their masses differ widely.", "Hydrogen's zero-point motion is large, and its effect on the force constants is left out. In our test, r²SCAN gave LiH 1.5 times its measured conductivity, and NaH 3 times a pressed pellet's.", "Wavevectors q are in the reciprocal axes of the conventional cell.", "The values leave out spin–orbit coupling.", "The remaining notes are on the crystal's structure and ground state.", "The gap in r²SCAN is typically 20 to 30% too narrow, by our tests.", "With spin–orbit coupling a gap in r²SCAN is usually too narrow, so it needn't be nearer the real one than the gap without."], "structure": {"cell": {"a": 7.212}, "sites": [["Ca", "8c", 0.25, 0.25, 0.25], ["Os", "4a", 0, 0, 0], ["H", "24e", 0.2375, 0, 0]], "relaxed_in": "r²SCAN", "starting_structure": "a calculated one from the Materials Project"}, "values": {"conductivity_W_per_m_K": 14, "isotopically_pure_conductivity_W_per_m_K": 14, "conductivity_in_100_nm_grains_W_per_m_K": 9.0, "frequency_below_which_heat_is_carried_in_100_nm_grains_cm-1": {"50%": 100, "90%": 190}, "percent_of_heat_by_the_lowest_three_branches_in_100_nm_grains": 69, "lattice_thermal_diffusivity_mm2_per_s": 7.0, "isochoric_heat_capacity_MJ_per_m3_K": 1.95, "heat_carriers": {"median_free_path_nm": 33, "median_speed_km_per_s": 2.6, "median_lifetime_ps": 13, "percent_of_heat_capacity_that_carries_half_the_heat": 4.2}, "frequency_below_which_heat_is_carried_cm-1": {"50%": 84, "90%": 181}, "percent_of_heat_by_frequency_cm-1": {"0 to 40": 15, "40 to 60": 16, "60 to 80": 15, "80 to 100": 17, "100 to 120": 10, "120 to 140": 5, "140 to 160": 4, "160 to 180": 8, "180 to 200": 6, "over 200": 4}, "percent_of_heat_by_branch": {"1": 20, "2": 29, "3": 28, "4": 3, "5": 5, "6": 8, "7 to 27": 7}, "modes_that_carry_the_most_heat": [{"branch": 3, "at": "q = (2/11, 0, 0)", "equivalent_wavevectors": 6, "frequency_cm-1": 43, "speed_km_per_s": 4.9, "lifetime_ps": 65, "percent_of_heat": 4.0}, {"branch": 3, "at": "q = (3/11, 1/11, 1/11)", "equivalent_wavevectors": 24, "frequency_cm-1": 68, "speed_km_per_s": 4.4, "lifetime_ps": 26, "percent_of_heat": 4.0}, {"branch": 2, "at": "q = (1/11, 1/11, 1/11)", "equivalent_wavevectors": 8, "frequency_cm-1": 23, "speed_km_per_s": 3.0, "lifetime_ps": 100, "percent_of_heat": 3.4}, {"branch": 1, "at": "q = (1/11, 1/11, 1/11)", "equivalent_wavevectors": 8, "frequency_cm-1": 23, "speed_km_per_s": 3.0, "lifetime_ps": 100, "percent_of_heat": 3.4}, {"branch": 3, "at": "q = (1/11, 1/11, 1/11)", "equivalent_wavevectors": 8, "frequency_cm-1": 36, "speed_km_per_s": 4.8, "lifetime_ps": 39, "percent_of_heat": 3.2}, {"branch": 2, "at": "q = (2/11, 2/11, 0)", "equivalent_wavevectors": 12, "frequency_cm-1": 38, "speed_km_per_s": 3.0, "lifetime_ps": 67, "percent_of_heat": 2.5}, {"branch": 2, "at": "q = (3/11, 3/11, 1/11)", "equivalent_wavevectors": 24, "frequency_cm-1": 55, "speed_km_per_s": 2.6, "lifetime_ps": 48, "percent_of_heat": 2.3}, {"branch": 3, "at": "q = (2/11, 2/11, 0)", "equivalent_wavevectors": 12, "frequency_cm-1": 57, "speed_km_per_s": 4.5, "lifetime_ps": 24, "percent_of_heat": 2.1}], "heat_capacity_weighted_anharmonic_linewidth_percent_of_frequency": 0.99, "cubic_forces_at_classical_thermal_displacements_percent_of_harmonic": 18, "four_phonon_percent_of_heat_carrying_phonons_scattering": 16, "tunnelling_percent_of_conductivity": 2}, "ground_state": {"method": "r²SCAN", "program": "dft", "energy_above_hull_meV_per_atom": 0, "magnetic_order": "none"}, "notes_on_the_results": {"notes": ["The isotopes' scattering is by Tamura's formula, with each atom's density of modes from our own sum over 37,037 wavevectors, in place of phono3py's widths.", "The four-phonon rates are our own sum of the golden rule. Beside the quartic constants, their amplitude has the cubic ones in second order, which cancel much of the quartic term where stiff bonds swing. Here four-phonon scattering still gives much of the mean linewidth. Small errors in the fitted constants can spoil that cancellation, so the linewidth may be too high, and the conductivity too low.", "Resonances, which the three-phonon rates already count, are subtracted from the four-phonon ones, and a rate that then falls below zero is set to zero.", "The conductivity would be 32% higher without four-phonon scattering, and 3% lower in the relaxation-time approximation. The rise without four-phonon scattering is more than those collisions' share suggests, partly since it rests on modes with little other scattering, which are sampled coarsely.", "Our own correction for the longest sound waves, which phono3py's mesh samples poorly, gives 8% of the conductivity.", "By the fitted force constants, the lowest optical mode at Γ is 171 cm⁻¹, with 71% of its kinetic energy on Ca and 29% on Os; and the lowest mode of the waves that double the cell, at L, is 84 cm⁻¹, moving the atoms mostly across the wavevector, with 87% of its kinetic energy on Os and 11% on Ca. A mode can be low because its atoms are heavy, so these shares needn't show which atom is held most loosely.", "A separate calculation of its harmonic spectrum, by frozen waves, found no imaginary mode at its own wavevectors."]}, "run_times": {"this_property": ["Drawing of randomly displaced supercells: 1 s on 4 vCPUs (AMD EPYC).", "r²SCAN single point, 36 runs: from 11 s (27 atoms, 24 k-points) to 31 s (45 atoms, 12 k-points) on 4 vCPUs (Intel Xeon), summing to 13 min.", "r²SCAN single point, 24 runs: from 3 s (45 atoms, 16 k-points) to 17 s (45 atoms, 36 k-points) on 16 vCPUs, summing to 3.7 min.", "r²SCAN DFPT permittivity and Born charges with their ground state (9 atoms, 5×5×5 k-mesh, further k-points of its own for the field's response): 12 s on 4 vCPUs (Intel Xeon).", "phono3py and our own script, phonon Boltzmann transport with three-phonon scattering and randomly sampled four-phonon processes, after a fit of force constants to given forces (9 atoms, 1,331 three-phonon q-points): 32 min on 16 vCPUs (AMD EPYC).", "Together these used 10 vCPU-hours."]}}